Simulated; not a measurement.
{"step": "CH3C(CH2)CH3* → CH3C(CH2)CH2* + H*", "face": "Mo(110)", "about": "Part of a network of reactions for the thermal atomic layer deposition of Mo on itself. The slab was cut from the crystal at rev-vdW-DF2's lattice (a = 3.149 Å), and is 6.7 Å thick, with its lowest 50% of atoms held. In rev-vdW-DF2's tests of this slab with Cl, CO and an adatom, a finer k-mesh than the energies' moved an energy of adsorption by up to 0.03 eV (1.5%), a wider cell (where the site was the same) by 0.02 eV (0.8%), and more held layers by 0.02 eV (0.9%), where the percentages are of those energies' mean size. ", "method": "Plane-wave PAW DFT in our DFT code. rev-vdW-DF2 made the structures and vibrations, from starts that learned potentials proposed, and r²SCAN+rVV10, optB88-vdW and RPBE are single points on those structures. optB88-vdW is close kin to rev-vdW-DF2, so their agreement shows little, and RPBE has no dispersion, so it binds large fragments too weakly. A star marks what is adsorbed. Each fragment is alone in its cell on a clean face, where a film that grows is crowded and rough. Energies are electronic, with no zero-point energy unless they say so. The slab is Mo64, with its lowest 32 atoms held, in a cell of 1.12 nm² by 25 Å, with a dipole correction. Its k-mesh is 2×2 shifted for structures and 3×3 for energies, which are extrapolated from a Gaussian smearing of 0.2 eV. Each energy had a search for lower electronic states. rev-vdW-DF2's also tested for a magnet, and the other methods have spin only where it found one. Wavenumbers are with the slab held still, so by the reduced mass the stretch of a bond to one of its atoms is too low, by up to about half where that atom is much the lighter. Reactants and products are each at their lowest found, and apart, from runs that aren't among those timed here. Free molecules and solids were relaxed in rev-vdW-DF2 too, in cells and meshes of their own, and each method has one cutoff for them and the slab. Atoms count as bonded within 1.22 times the sum of their covalent radii plus 0.1 Å, and hollows of different stacking aren't told apart.", "search": "The learned potential PET-MAD began 18 scans and 40 guesses with the bonds half made, and refined the lowest, which it also tried at 24 other places. Another learned potential climbed from 32 copies of the lowest tops. DFT tried 4 of the lowest paths, and a lower one may exist. Moves between sites and conformers are taken to be faster than the step. One calculator jumped between all these structures, which is the likely cause of any warning on its trajectory's energy.", "known_errors": ["Against 15 barriers of small molecules on Ru, Rh, Ir and NiAl, derived from measurements (three are those of functionals that match molecular beams, one of them RPBE), the mean absolute error was 0.41 eV (46% of the mean size) in rev-vdW-DF2, 0.50 (55%) in r²SCAN+rVV10, 0.35 (39%) in optB88-vdW and 0.16 (18%) in RPBE. On average rev-vdW-DF2 put the 7 from the gas 0.56 eV (77%) too low, the 5 splittings on the surface 0.29 eV (31%) too low and the 3 recombinations 0.28 eV (22%) too high. In rev-vdW-DF2, 29 differences between them of over 0.2 eV (0.87 on average) were 58% off, and 86% had the right sign. So rev-vdW-DF2 missed our pass mark (0.2 eV and 25%, with differences under 50% off and 85% right in sign). RPBE met it. Trends between faces are barely tested. No measured case had a halogen, a precursor or a large ligand, or was on Mo or a silicide.", "A random 162 steps were searched again on PET-MAD alone, about three times as hard and from another seed. In rev-vdW-DF2 its top was over 0.1 eV lower (about 14% of a typical barrier) in 24, and that much higher in 11. Only 10 of the lower ones were converged saddles that lead to the products, and those were at most 0.5 eV lower.", "As a test of the program alone, VASP made r²SCAN+rVV10 single points on the same structures for 1099 steps of smaller fragments without spin. Its barriers differed from our DFT code's by a mean 0.004 eV (0.6% of their mean size), and by at most 0.03."], "outcome": "The top is a saddle that was converged on DFT's forces, with a negative curvature along its mode. DFT relaxations from its two sides gave the structures before and after it. Those could stop at 0.05 eV/Å, so either may be a shelf and no true minimum.", "top_above_the_reactants_eV": {"rev-vdW-DF2": 0.41, "r²SCAN+rVV10": 0.4, "optB88-vdW": 0.47, "RPBE": 0.47, "range": "0.07 eV, 16% of their mean size (0.07 eV without RPBE)"}, "top_above_the_free_molecule_eV": {"rev-vdW-DF2": -1.19, "r²SCAN+rVV10": -1.41, "optB88-vdW": -1.04, "RPBE": 0.1, "range": "1.51 eV, 161% of their mean size (0.37 eV without RPBE)", "signs": "differ, but only by RPBE's"}, "reaction_energy_eV": {"rev-vdW-DF2": -0.9, "r²SCAN+rVV10": -1.02, "optB88-vdW": -0.8, "RPBE": -0.74, "range": "0.28 eV, 32% of their mean size (0.22 eV without RPBE)", "signs": "agree"}, "rates": {"about": "By transition-state theory, at kT/h over the highest in free energy of the top and the two sides, with no tunnelling, diffusion or count of equivalent paths. Where two fragments meet, a constant is per site, and is to be multiplied by both coverages. The adsorbate's atoms vibrate harmonically on a rigid slab, with imaginary modes and those under 50 cm⁻¹ raised to that, which understates the entropy of what is loosely bound.", "°C": [200, 300, 400], "forward": {"rev-vdW-DF2_zero_point_change_to_the_top_eV": -0.13, "rev-vdW-DF2_prefactor_over_the_top_at_300_°C_per_s": "5.5e+12", "log10_rate_constant_per_s": {"rev-vdW-DF2": [9.7, 10.3, 10.7], "r²SCAN+rVV10": [9.8, 10.3, 10.7], "optB88-vdW": [9.0, 9.7, 10.2], "RPBE": [9.0, 9.7, 10.2], "range": [0.8, 0.6, 0.5], "range_without_RPBE": [0.8, 0.6, 0.5]}}, "backward": {"rev-vdW-DF2_zero_point_change_to_the_top_eV": 0.0, "rev-vdW-DF2_prefactor_over_the_top_at_300_°C_per_s": "2.2e+13", "log10_rate_constant_per_s": {"rev-vdW-DF2": [-0.7, 1.8, 3.6], "r²SCAN+rVV10": [-1.9, 0.8, 2.7], "optB88-vdW": [-0.3, 2.1, 3.8], "RPBE": [0.3, 2.6, 4.3], "range": [2.2, 1.8, 1.6], "range_without_RPBE": [1.6, 1.3, 1.1]}}, "from_the_gas": {"about": "Of an ideal gas that is trapped at every collision, and then either leaves or takes this step, on 15 sites a nm².", "collisions_per_site_and_s_at_10_Pa": [11000.0, 9800.0, 9000.0], "log10_chance_per_collision": {"rev-vdW-DF2": [0.0, 0.0, 0.0], "r²SCAN+rVV10": [0.0, 0.0, 0.0], "optB88-vdW": [0.0, 0.0, 0.0], "RPBE": [-4.4, -4.5, -4.5], "range": [4.4, 4.5, 4.5], "range_without_RPBE": [0.0, 0.0, 0.0]}}}, "in_rev-vdW-DF2": {"apart": {"CH3C(CH2)CH3*": "C to 3 Mo; H to 1 Mo; C to 1 Mo", "CH3C(CH2)CH2*": "C to 3 Mo; H to 1 Mo (×2); C to 1 Mo; C to 2 Mo", "H*": "H to 3 Mo"}, "along_the_path": {"before": {"eV_against_the_top_on_the_structures_mesh": -0.15, "parting_C5–H7_Å": 1.17, "bonded": "C to 3 Mo; H to 1 Mo (×2); C to 1 Mo (×2)"}, "top": {"eV_against_the_top_on_the_structures_mesh": 0.0, "parting_C5–H7_Å": 1.56, "bonded": "C to 3 Mo; H to 1 Mo (×2); C to 1 Mo (×2); H to 3 Mo"}, "after": {"eV_against_the_top_on_the_structures_mesh": -0.43, "parting_C5–H7_Å": 2.45, "bonded": "C to 2 Mo (×2); C to 3 Mo; H to 3 Mo; H to 1 Mo (×2); C to 1 Mo"}}, "at_the_top": {"bonds_to_the_slab_Å": {"C1–Mo(s)": [2.3, 2.38, 2.46], "H2–Mo(s)": [2.11], "H3–Mo(s)": [2.17], "C4–Mo(s)": [2.22], "C5–Mo(s)": [2.46], "H7–Mo(s)": [1.92, 2.04, 2.12]}, "own_bonds_Å": {"C1–H3": 1.14, "C1–C4": 1.48, "C4–C5": 1.44, "C4–C9": 1.51}, "bader_charge_e": -0.83, "bader_charges_e": {"C1": -0.44, "C4": -0.13, "C5": -0.13, "C9": 0.03}, "work_function_eV": {"clean": 4.84, "with_it": 4.16}, "d_band_centre_of_the_bonded_atoms_when_clean_eV": -0.21, "largest_move_of_a_slab_atom_Å": 0.27, "wavenumbers_cm-1": "695i 66 113 173 213 230 297 330 407 462 505 677 690 802 918 966 975 999 1055 1063 1106 1208 1243 1284 1315 1352 1416 1421 1431 2509 2571 2892 2949 2954 3000 3065", "structure_Å": "C1 0.00 0.00 1.78; H2 -1.00 0.47 2.05; H3 -0.05 -1.09 2.11; C4 1.08 0.78 2.41; C5 2.34 0.10 2.53; H6 2.34 -0.98 2.71; H7 3.09 -0.10 1.18; H8 3.16 0.63 3.04; C9 0.79 2.00 3.25; H10 0.50 1.70 4.28; H11 1.67 2.65 3.32; H12 -0.05 2.58 2.83; Mo(s) -0.10 -1.75 0.05; Mo(s) -1.15 0.86 -0.02; Mo(s) 1.65 0.81 0.27; Mo(s) 2.67 -1.80 -0.02; Mo(s) 4.46 0.83 -0.03"}}, "notes": ["No barrier was sought between the gas and its adsorbed state."], "run_times": ["a search for a fragment's poses with the learned potential PET-MAD (76 atoms): 116 s on 16 vCPUs (AMD EPYC).", "a search for a step's saddles with the learned potential PET-MAD (76 atoms): 539 s on 16 vCPUs (AMD EPYC).", "rev-vdW-DF2 search for a saddle and its ends in our DFT code, with the learned potential PET-MAD choosing the steps, 2 runs (76 atoms): 628 to 659 s each on 16 vCPUs (AMD EPYC).", "rev-vdW-DF2 relaxation of a slab in our DFT code (64 atoms): 29 s on 16 vCPUs (AMD EPYC).", "rev-vdW-DF2 single point on a slab in our DFT code, with a search for lower electronic states, 3 runs (64 to 76 atoms): 20 to 281 s each on 16 vCPUs (AMD EPYC).", "r²SCAN+rVV10 single point on a slab in our DFT code, with a search for lower electronic states, 2 runs (64 to 76 atoms): 166 s each on 16 vCPUs (AMD EPYC).", "optB88-vdW single point on a slab in our DFT code, with a search for lower electronic states, 2 runs (64 to 76 atoms): 41 s each on 16 vCPUs (AMD EPYC).", "RPBE single point on a slab in our DFT code, with a search for lower electronic states, 2 runs (64 to 76 atoms): 35 to 45 s each on 16 vCPUs (AMD EPYC).", "searches for saddles and their ends with a learned potential, and not DFT (76 atoms): 14 s on one shared H100.", "rev-vdW-DF2 force constants of an adsorbate by finite differences in our DFT code, 2 runs (76 atoms): 495 to 504 s each on 16 vCPUs (AMD EPYC)."]}